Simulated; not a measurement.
{"step": "OH* → H* + O*", "covered_by": "Al(CH3)*, 6 in the cell, or 5.9 a nm²", "face": "RhAl(110)", "about": "Part of a network of reactions for the thermal atomic layer deposition of RhAl on itself. The slab was cut from the crystal at rev-vdW-DF2's lattice (a = 2.990 Å), and is 6.4 Å thick, with its lowest 50% of atoms held and Al and Rh outermost. In rev-vdW-DF2 it had the lowest surface energy of 8 endings of 5 low-index faces that aren't polar, each in its smallest cell, at chemical potentials midway between those of the film's equilibria with its two neighbouring solids. In rev-vdW-DF2's tests of this slab with Cl, CO and an adatom, a finer k-mesh than the energies' moved an energy of adsorption by up to 0.04 eV (2.3%), a wider cell (where the site was the same) by 0.009 eV (0.5%), and more held layers by 0.06 eV (3.7%), where the percentages are of those energies' mean size.", "method": "Plane-wave PAW DFT in our DFT code. rev-vdW-DF2 made the structures and vibrations, from starts that learned potentials proposed, and r²SCAN+rVV10, optB88-vdW and RPBE are single points on those structures. optB88-vdW is close kin to rev-vdW-DF2, so their agreement shows little. RPBE has no dispersion, so it binds large fragments too weakly, to the slab and to each other. A star marks what is adsorbed. Energies are electronic, with no zero-point energy unless they say so. PET-MAD ran with D3 dispersion. The slab is Al32Rh32, with its lowest 32 atoms held, in a cell of 1.01 nm² by 25 Å, with a dipole correction. Its k-mesh is 2×2 shifted for structures and 3×3 for energies, which are extrapolated from a Gaussian smearing of 0.2 eV. Each energy had a search for lower electronic states. rev-vdW-DF2's also tested for a magnet, and the other methods have spin only where it found one. In a bond or a structure the slab's atoms are marked (s) and the layer's (l), and z is from the slab's highest atom under the layer alone. Atoms count as bonded within 1.22 times the sum of their covalent radii plus 0.1 Å, and hollows of different stacking aren't told apart. Wavenumbers are with the slab held still, so by the reduced mass the stretch of a bond to one of its atoms is too low, by up to about half where that atom is much the lighter. The layer is held still too, so the stretch of a heavy atom's bond to one of its light atoms can be several times too low. The layer's copies are spectators, and whatever the equation names is added to them. Every structure has that same count, which stay whole on the slab but are arranged anew, and its energy is taken against the layer alone, as its own search arranged it, which needn't be the lowest way. What is added can squeeze the spectators into the rest of a small cell, which can cost more than on a wide face at this coverage. Only a metal atom that is added, bare or in a complex, may bond to spectators, and not if one of its ligands is their like. Any other bond to one counts as another species, and so as another step. Whether such a layer would form, or last at a process's temperature, isn't tested here. Each reactant and product is at its lowest found, in a cell of its own with the whole layer.", "the_layer_alone_in_rev-vdW-DF2": {"copies_by_their_bonds": {"Al to 2 Al and 2 Rh": 6}}, "search": "The learned potential PET-MAD began 36 scans and 80 guesses with the bonds half made, tried tops in 112 further arrangements of the spectators, and refined the lowest. DFT tried 2 of its lowest paths, and a lower one may exist. Moves between sites, of the spectators too, are taken to be faster than the step.", "known_errors": ["Against 15 barriers of small molecules on Ru, Rh, Ir and NiAl, derived from measurements (three are those of functionals that match molecular beams, one of them RPBE), the mean absolute error was 0.41 eV (46% of the mean size) in rev-vdW-DF2, 0.50 (55%) in r²SCAN+rVV10, 0.35 (39%) in optB88-vdW and 0.16 (18%) in RPBE. On average rev-vdW-DF2 put the 7 from the gas 0.56 eV (77%) too low, the 5 splittings on the surface 0.29 eV (31%) too low and the 3 recombinations 0.28 eV (22%) too high. In rev-vdW-DF2, 29 differences between them of over 0.2 eV (0.87 on average) were 58% off, and 86% had the right sign. So rev-vdW-DF2 missed our pass mark (0.2 eV and 25%, with differences under 50% off and 85% right in sign). RPBE met it. Trends between faces are barely tested. No measured case had a halogen, a precursor or a large ligand, or was on Mo or a silicide.", "That check is of clean faces. Among spectators only two values were checked, water's binding among O on Ru and CO's barrier to burning among O on Rh (with 0.44 of a layer, against the measured 0.5), and the mean absolute error was 0.18 eV (20% of the mean size) in rev-vdW-DF2, 0.33 (37%) in r²SCAN+rVV10, 0.18 (21%) in optB88-vdW and 0.27 (30%) in RPBE. These are too few for a pass.", "A lower arrangement may exist. A fragment that is no step's reactant has seldom had such a start.", "It found one for 1 of the 2 that had none.", "In 14 random cases with no spin in the narrower cells, VASP's r²SCAN+rVV10 gave the saddles' heights over their two ends within 0.008 eV of this program's on average (1.0% of their mean size), and 0.04 eV at worst."], "outcome": "On the lowest proposed path DFT couldn't converge this step's saddle, so the barrier is only an estimate, which may be too high or too low. The top is no stationary point: DFT relaxed it with its reacting coordinates held where PET-MAD's path was highest, and with springs on any other bond within the adsorbate that was about to part. ", "top_above_the_reactants_eV": {"clean": {"rev-vdW-DF2": 0.84, "r²SCAN+rVV10": 0.89, "optB88-vdW": 0.85, "RPBE": 0.87}}, "top_above_the_products_eV": {"clean": {"rev-vdW-DF2": 1.21, "r²SCAN+rVV10": 1.32, "optB88-vdW": 1.25, "RPBE": 1.19}}, "reaction_energy_eV": {"covered": {"rev-vdW-DF2": 1.28, "r²SCAN+rVV10": 1.18, "optB88-vdW": 1.39, "RPBE": 1.45, "range": "0.27 eV, 20% of their mean size (0.21 eV without RPBE)", "signs": "agree"}, "clean": {"rev-vdW-DF2": -0.38, "r²SCAN+rVV10": -0.43, "optB88-vdW": -0.4, "RPBE": -0.31}}, "in_rev-vdW-DF2": {"apart": {"OH*": "O to 1 Al", "H*": "H to 2 Rh", "O*": "O to 1 Al and 2 Rh"}, "at_the_top": {"bonds_to_the_slab_Å": {"O1–Al(s)": [1.9, 1.92], "O1–Rh(s)": [2.35], "H2–Rh(s)": [1.66]}, "bader_charge_e": -1.24, "bader_charges_e": {"O1": -1.4, "H2": 0.16}, "work_function_eV": {"the_layer_alone": 3.98, "with_it": 4.0}, "wavenumbers_cm-1": "1117i 135 322 410 468 1644", "to_the_nearest_spectators_Å": ["O1–Al(l) 2.65", "O1–Al(l) 3.35", "O1–Al(l) 4.56"], "structure_Å": "O1 0.00 0.00 1.18; H2 -1.17 0.81 1.36; Al(s) 1.17 1.06 0.08; Al(s) -0.56 -1.30 -0.09; Rh(s) -1.49 1.15 -0.23; Al(l) 1.07 -2.32 1.89; Al(l) 3.26 -0.34 1.88; Al(l) -3.76 -2.50 1.83"}}, "doubts": ["Some of these results are doubtful; see the notes after them."], "notes_on_the_results": {"doubts": ["OH*, with the layer, moves an atom of the slab by about 0.8 Å, so it doesn't simply lie on the face as that was cut.", "In rev-vdW-DF2 1 of 2 starts of O* didn't stay as they were. The lowest of those bonded to a spectator, or changed or pushed off one, 0.80 eV below the given state, which may be short-lived."]}, "run_times": ["a search for a fragment's layers with the learned potential PET-MAD (124 atoms): 4,062 s on 16 vCPUs (AMD EPYC).", "anneals by molecular dynamics, and relaxations with a learned potential, and not DFT (94 atoms): 53 s on one shared H100.", "relaxations with a learned potential, and not DFT (94 atoms): 2 s on one shared H100.", "rev-vdW-DF2 relaxation of a slab in our DFT code, 5 runs (94 atoms): 95 to 241 s each on 16 vCPUs (AMD EPYC, Intel Xeon).", "rev-vdW-DF2 single point on a slab in our DFT code, with a search for lower electronic states, 3 runs (94 to 96 atoms): 23 to 677 s each on 16 vCPUs (AMD EPYC, Intel Xeon).", "a search for a fragment's poses with the learned potential PET-MAD (66 atoms): 44 s on 16 vCPUs (AMD EPYC).", "a search for a step's saddles with the learned potential PET-MAD, 2 runs (66 to 96 atoms): 876 to 2,215 s each on 16 vCPUs (AMD EPYC, Intel Xeon).", "a search for a fragment's poses among spectators with the learned potential PET-MAD (96 atoms): 322 s on 16 vCPUs (AMD EPYC).", "rev-vdW-DF2 search for a saddle and its ends in our DFT code, with the learned potential PET-MAD choosing the steps (96 atoms): 1,954 s on 16 vCPUs (Intel Xeon).", "r²SCAN+rVV10 single point on a slab in our DFT code, with a search for lower electronic states, 2 runs (94 to 96 atoms): 111 to 149 s each on 16 vCPUs (AMD EPYC).", "optB88-vdW single point on a slab in our DFT code, with a search for lower electronic states, 2 runs (94 to 96 atoms): 48 to 101 s each on 16 vCPUs (AMD EPYC, Intel Xeon).", "RPBE single point on a slab in our DFT code, with a search for lower electronic states, 2 runs (94 to 96 atoms): 33 to 44 s each on 16 vCPUs (AMD EPYC).", "rev-vdW-DF2 force constants of an adsorbate by finite differences in our DFT code (96 atoms): 175 s on 16 vCPUs (Intel Xeon)."]}